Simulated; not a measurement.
{"material": "amorphous SiO₂/largely crystalline HfO₂ with an oxide layer of 75% Sr and 25% Al", "family": "dipole layers between amorphous silica and largely crystalline hafnia", "design": {"dopant": "Al", "codopant": "Sr", "share": 75}, "added_cations_1e14_per_cm2": {"Al": 1.81, "Sr": 5.44}, "method": "Learned potentials made this structure. NEP89 quenched the two films, and PET-MAD relaxed them, and then, with every mass set to 25 u, melted the middle of the stack at 5000 K, held it at 3200 K for 4.5 ps, cooled it to 1400 K in 9 ps and then to 100 K, and relaxed it. r²SCAN at 500 eV (PAW, Γ point, dipole correction) then relaxed it for up to 12 steps, towards 0.12 eV/Å. Atoms tagged 0 stayed where the potentials put them, and those tagged 2 moved as one body. The undoped stacks' and crystalline oxides' values were calculated beforehand in the DFT code, with the same PAW files. A threshold shift is the vacuum step of a blank, which is the same stack with a layer of HfO₂, less this stack's.", "check_against_measurements": "This method missed its check: for six elements, differences between mean shifts were 0.32 V off, where 0.25 was allowed and predicting no change gives 0.44. That supports a large change's direction, and not its size. The other quantities are unchecked. Measured with Al alone, in other stacks: +40 mV for each 10¹⁴/cm² (Suarez-Segovia et al., IEEE Electron Device Letters), and +0.12 V for 0.56 nm of its oxide (Zheng et al., IEEE Transactions on Electron Devices, 2022). Measured with Sr alone, in other stacks: the most negative of five caps of unknown dose (Kirsch et al., Applied Physics Letters, 2008), whose shifts were 0.25 to 0.6 V in size (Sivasubramani et al., VLSI Symposium 2007).", "limits": "There is no silicon channel, gate metal or fixed charge, and the layer was put at the interface by hand. The potentials have no explicit long-range electrostatics. PET-MAD's energies favour large dipoles more than r²SCAN's do, so it probably exaggerates differences between layers. The slab's free faces can set its gap. The melt's height is fixed by an assumed volume for each oxide, which the added thickness mostly repeats.", "note": "This is one small glass. Its step scatters from glass to glass by 0.6 to 1.2 V, depending on the layer, so only the mean of many is a prediction. A state's shares are as the DFT code divides it among the atoms, and another division would give other shares.", "zero_of_the_shifts": "The blank only adds HfO₂ to HfO₂, which should shift nothing, yet its vacuum step lies 0.26 ± 0.05 V from that of the stack with no layer, for an unknown cause. So the zero of these shifts is unsure by about that much, and those from the blank were mostly more negative than the measured ones.", "threshold_shift_of_all_cells_V": {"mean": -0.864, "standard_error": 0.083, "cells": 128, "mean_from_the_stack_with_no_layer": -0.599}, "r2SCAN": {"vacuum_step_hafnia_less_silica_eV": -1.974, "slab_gap_eV": 3.686, "highest_filled_state_shares": {"Si": 0.01, "O": 0.95, "Hf": 0.03, "Al": 0.0, "Sr": 0.01}, "lowest_empty_state_shares": {"Si": 0.0, "O": 0.41, "Hf": 0.59, "Al": 0.0, "Sr": 0.0}, "threshold_shift_V": 0.133, "largest_force_left_eV_per_angstrom": 0.111, "dopants": {"Al": {"effective_coordination_number": 3.9, "oxygen_bond_angstrom": 1.753, "share_of_its_oxygens_on_Si": 0.5, "share_of_its_oxygens_on_Hf": 0.38}, "Sr": {"effective_coordination_number": 5.86, "oxygen_bond_angstrom": 2.579, "share_of_its_oxygens_on_Si": 0.45, "share_of_its_oxygens_on_Hf": 0.52}}, "Si_O_Si_bridges": 44, "oxygens_on_one_Si": 8, "O_O_bonds": 0}, "structure_from_the_learned_potentials": {"cell_angstrom": [10.5, 10.5, 29.0], "elements": "Si O O O O Si Si O O O Si O Si O O Si Si O Si Si O O O O O O O Si O O Si O O O O O O O Si O Si Si O O Si O Si O O O O Si O O O O Si O O O Si O O Si O O Si O O Si Si Si O O O O Hf O O Hf Hf O O O O O Hf O O O O O Hf O O O Hf O O O O O O Hf O O Hf Hf Hf O O O O O Hf O O Hf Hf Hf O O Hf O O Hf O O O O Hf Hf O O Hf O Hf O Hf Hf O Hf Hf O O O Al O Sr O O Al Sr O Sr O Sr Sr O O Sr", "tags": "11111010010010001101010101001101001111001001101010010010000111100101101111211121121112111212112221221111212212122111111222222121212211222212222211111111111111111", "positions_angstrom": [[8.121, 3.462, 14.185], [7.09, 8.92, 12.365], [0.994, 9.051, 12.221], [7.885, 0.879, 12.462], [7.088, 3.713, 12.957], [1.683, 9.349, 5.968], [9.424, 6.167, 9.684], [3.358, 4.165, 8.564], [4.925, 0.256, 5.726], [9.188, 9.658, 13.827], [9.61, 0.079, 6.153], [5.833, 0.377, 8.193], [3.474, 2.049, 11.432], [0.012, 7.313, 8.845], [5.95, 8.423, 5.396], [5.747, 9.278, 8.463], [8.549, 3.176, 9.75], [0.6, 4.813, 12.787], [7.364, 8.308, 6.241], [6.105, 3.473, 11.681], [2.105, 6.207, 7.812], [10.093, 7.311, 13.827], [8.967, 1.576, 5.975], [9.384, 2.574, 13.634], [4.511, 8.769, 7.517], [5.613, 9.056, 10.061], [7.072, 8.589, 7.824], [4.584, 9.181, 5.923], [9.332, 2.288, 10.836], [2.574, 3.314, 11.859], [1.116, 0.447, 8.273], [5.315, 4.866, 11.525], [8.209, 4.13, 6.665], [3.106, 8.949, 5.245], [1.001, 9.376, 14.882], [3.026, 5.836, 12.393], [5.002, 2.3, 11.976], [7.037, 3.376, 10.377], [8.014, 2.541, 6.897], [8.266, 6.064, 8.565], [7.66, 10.058, 13.385], [0.682, 6.831, 7.44], [0.907, 7.991, 6.362], [0.167, 0.848, 12.313], [5.553, 8.929, 11.688], [1.533, 2.036, 8.258], [9.301, 1.66, 12.28], [8.243, 2.182, 8.469], [1.584, 5.167, 10.296], [2.145, 10.183, 7.28], [6.48, 2.259, 6.489], [1.262, 10.493, 11.487], [10.131, 0.107, 7.71], [10.202, 5.732, 6.784], [7.51, 2.646, 15.41], [7.892, 6.78, 6.071], [8.597, 5.654, 7.015], [3.987, 2.076, 7.298], [8.492, 9.428, 5.833], [8.987, 6.608, 11.12], [1.862, 4.771, 11.86], [3.828, 6.362, 9.904], [9.566, 4.439, 9.638], [5.31, 1.259, 6.93], [0.48, 10.253, 5.274], [3.592, 1.884, 9.849], [3.064, 2.584, 8.496], [1.182, 10.478, 9.87], [5.204, 7.334, 11.97], [2.675, 5.5, 9.131], [4.318, 6.118, 11.428], [0.134, 8.83, 13.631], [0.276, 10.443, 20.115], [5.586, 6.269, 18.085], [2.09, 9.269, 21.941], [8.754, 5.944, 17.488], [6.567, 9.407, 16.547], [6.806, 10.321, 14.726], [9.088, 9.269, 21.94], [3.582, 8.993, 18.036], [2.446, 6.126, 19.215], [3.84, 8.943, 23.754], [2.511, 0.184, 17.811], [0.599, 5.613, 19.844], [5.639, 9.202, 18.587], [2.085, 1.296, 21.74], [8.751, 2.271, 19.831], [3.766, 7.722, 19.688], [3.842, 0.028, 20.068], [5.589, 4.017, 21.94], [7.485, 0.138, 20.122], [9.09, 4.021, 21.943], [5.823, 7.342, 19.766], [6.799, 2.61, 19.758], [3.838, 1.25, 23.694], [0.338, 6.502, 23.704], [3.84, 10.382, 22.223], [2.787, 4.701, 17.648], [7.339, 6.501, 23.699], [2.09, 4.021, 21.938], [2.331, 7.451, 17.604], [7.73, 7.95, 19.665], [4.397, 2.442, 18.887], [5.659, 0.849, 19.384], [0.342, 3.691, 23.753], [7.169, 7.675, 15.846], [5.589, 7.797, 23.33], [0.338, 10.384, 22.224], [6.833, 5.823, 16.516], [7.338, 3.691, 23.755], [1.561, 2.592, 18.91], [0.338, 8.945, 23.753], [9.087, 1.297, 21.743], [4.486, 9.015, 16.242], [5.587, 4.15, 19.2], [6.266, 0.92, 17.404], [0.887, 5.667, 15.589], [9.029, 9.569, 19.132], [9.082, 6.229, 19.455], [9.088, 7.797, 23.33], [9.09, 6.548, 21.746], [3.84, 6.501, 23.702], [5.588, 2.545, 23.329], [5.586, 1.296, 21.743], [0.338, 1.251, 23.696], [1.965, 0.899, 19.638], [7.337, 8.942, 23.754], [3.989, 5.104, 20.107], [5.587, 6.544, 21.746], [10.153, 7.935, 18.955], [9.089, 2.546, 23.329], [2.088, 7.798, 23.333], [5.688, 5.53, 15.013], [7.061, 5.441, 20.092], [0.339, 5.136, 22.23], [5.59, 9.267, 21.937], [3.84, 5.135, 22.228], [7.34, 1.25, 23.7], [2.901, 2.695, 17.258], [7.34, 5.133, 22.228], [2.088, 6.548, 21.749], [2.089, 2.546, 23.326], [7.34, 10.384, 22.226], [3.839, 3.692, 23.753], [8.565, 9.523, 17.207], [4.369, 2.229, 15.904], [10.444, 5.607, 14.165], [2.646, 0.751, 11.988], [7.482, 6.517, 12.957], [4.67, 9.852, 12.568], [6.239, 3.896, 17.34], [6.054, 2.39, 16.414], [10.362, 7.694, 16.558], [9.187, 4.042, 19.292], [3.553, 0.094, 14.514], [9.346, 1.244, 18.326], [0.066, 4.099, 17.33], [9.976, 0.837, 15.902], [8.763, 4.922, 14.57], [1.354, 2.372, 16.133], [3.331, 6.118, 15.612]]}, "structure_after_r2SCAN": {"cell_angstrom": [10.5, 10.5, 29.0], "elements": "Si O O O O Si Si O O O Si O Si O O Si Si O Si Si O O O O O O O Si O O Si O O O O O O O Si O Si Si O O Si O Si O O O O Si O O O O Si O O O Si O O Si O O Si O O Si Si Si O O O O Hf O O Hf Hf O O O O O Hf O O O O O Hf O O O Hf O O O O O O Hf O O Hf Hf Hf O O O O O Hf O O Hf Hf Hf O O Hf O O Hf O O O O Hf Hf O O Hf O Hf O Hf Hf O Hf Hf O O O Al O Sr O O Al Sr O Sr O Sr Sr O O Sr", "tags": "11111010010010001101010101001101001111001001101010010010000111100101101111211121121112111212112221221111212212122111111222222121212211222212222211111111111111111", "positions_angstrom": [[8.43, 3.352, 14.042], [7.269, 8.86, 12.201], [1.306, 8.925, 12.088], [8.176, 0.798, 12.293], [7.261, 3.635, 12.96], [1.683, 9.349, 5.968], [9.459, 6.155, 9.657], [3.358, 4.165, 8.564], [4.925, 0.256, 5.726], [9.49, 9.478, 13.544], [9.61, 0.079, 6.153], [5.833, 0.377, 8.193], [3.653, 1.998, 11.383], [0.012, 7.313, 8.845], [5.95, 8.423, 5.396], [5.747, 9.278, 8.463], [8.705, 3.163, 9.697], [0.724, 4.664, 12.717], [7.364, 8.308, 6.241], [6.279, 3.463, 11.676], [2.105, 6.207, 7.812], [10.482, 7.185, 13.777], [8.967, 1.576, 5.975], [9.686, 2.578, 13.368], [4.511, 8.769, 7.517], [5.606, 9.05, 10.057], [7.072, 8.589, 7.824], [4.584, 9.181, 5.923], [9.611, 2.218, 10.64], [2.738, 3.245, 11.826], [1.116, 0.447, 8.273], [5.494, 4.864, 11.517], [8.209, 4.13, 6.665], [3.106, 8.949, 5.245], [1.291, 9.322, 14.72], [3.176, 5.741, 12.387], [5.181, 2.278, 11.897], [7.255, 3.394, 10.416], [8.014, 2.541, 6.897], [8.266, 6.064, 8.565], [7.977, 9.952, 13.179], [0.682, 6.831, 7.44], [0.907, 7.991, 6.362], [0.415, 0.748, 12.216], [5.677, 8.903, 11.68], [1.533, 2.036, 8.258], [9.578, 1.592, 12.084], [8.243, 2.182, 8.469], [1.636, 5.15, 10.315], [2.145, 10.183, 7.28], [6.48, 2.259, 6.489], [1.515, 10.396, 11.409], [10.131, 0.107, 7.71], [10.202, 5.732, 6.784], [8.01, 2.386, 15.234], [7.892, 6.78, 6.071], [8.597, 5.654, 7.015], [3.987, 2.076, 7.298], [8.492, 9.428, 5.833], [9.073, 6.537, 11.12], [2.006, 4.687, 11.832], [3.883, 6.32, 9.894], [9.677, 4.448, 9.535], [5.31, 1.259, 6.93], [0.48, 10.253, 5.274], [3.676, 1.867, 9.799], [3.064, 2.584, 8.496], [1.313, 10.41, 9.813], [5.285, 7.317, 11.962], [2.675, 5.5, 9.131], [4.441, 6.079, 11.393], [0.444, 8.699, 13.482], [0.906, 10.232, 19.887], [6.229, 6.047, 17.904], [2.734, 9.027, 21.714], [9.325, 5.796, 17.296], [7.089, 9.185, 16.332], [7.261, 10.2, 14.595], [9.732, 9.027, 21.712], [4.182, 8.786, 17.872], [3.06, 5.916, 19.022], [4.484, 8.701, 23.527], [3.136, -0.005, 17.587], [1.212, 5.387, 19.63], [6.25, 8.969, 18.378], [2.73, 1.055, 21.512], [9.38, 2.061, 19.616], [4.393, 7.488, 19.497], [4.462, -0.209, 19.84], [6.233, 3.776, 21.712], [8.102, -0.077, 19.907], [9.734, 3.779, 21.716], [6.449, 7.127, 19.565], [7.427, 2.394, 19.534], [4.483, 1.008, 23.467], [0.982, 6.26, 23.477], [4.485, 10.14, 21.996], [3.337, 4.503, 17.434], [7.983, 6.259, 23.472], [2.734, 3.779, 21.711], [2.922, 7.253, 17.424], [8.351, 7.744, 19.496], [5.009, 2.236, 18.677], [6.275, 0.641, 19.18], [0.986, 3.449, 23.526], [7.681, 7.474, 15.566], [6.233, 7.555, 23.102], [0.982, 10.142, 21.997], [7.41, 5.62, 16.285], [7.982, 3.45, 23.528], [2.146, 2.384, 18.726], [0.982, 8.703, 23.526], [9.731, 1.056, 21.516], [5.02, 8.814, 16.065], [6.22, 3.942, 18.982], [6.84, 0.702, 17.218], [1.304, 5.47, 15.431], [9.626, 9.355, 18.919], [9.688, 6.025, 19.245], [9.732, 7.556, 23.103], [9.734, 6.307, 21.518], [4.484, 6.259, 23.474], [6.232, 2.304, 23.102], [6.231, 1.054, 21.516], [0.983, 1.009, 23.469], [2.583, 0.69, 19.422], [7.981, 8.7, 23.527], [4.61, 4.87, 19.884], [6.231, 6.302, 21.519], [10.768, 7.742, 18.776], [9.733, 2.304, 23.102], [2.732, 7.556, 23.106], [6.125, 5.39, 14.876], [7.694, 5.215, 19.883], [0.983, 4.894, 22.003], [6.234, 9.026, 21.71], [4.484, 4.893, 22.001], [7.984, 1.008, 23.473], [3.467, 2.497, 17.079], [7.984, 4.891, 22.001], [2.732, 6.307, 21.522], [2.733, 2.304, 23.098], [7.984, 10.142, 21.999], [4.483, 3.45, 23.526], [9.099, 9.292, 17.013], [4.907, 2.019, 15.732], [10.715, 5.486, 14.113], [2.887, 0.656, 11.909], [7.607, 6.48, 12.968], [4.906, 9.825, 12.661], [6.816, 3.686, 17.112], [6.578, 2.154, 16.239], [10.986, 7.554, 16.403], [9.783, 3.831, 19.067], [3.726, 0.03, 14.567], [9.948, 1.041, 18.102], [0.667, 3.887, 17.149], [10.34, 0.708, 15.666], [9.023, 4.808, 14.544], [1.951, 2.112, 15.916], [3.792, 5.905, 15.384]]}, "run_times": ["melt and quench of 2 cells with the learned potential PET-MAD, 64 runs (161 atoms): 2,512 to 5,317 s each on 4 vCPUs (AMD EPYC, Intel Xeon).", "r²SCAN relaxation, 128 runs (161 atoms): 124 to 1,238 s each on 16 vCPUs (AMD EPYC, Intel Xeon).", "HSE06 single point, 4 runs (161 atoms): 548 to 778 s each on 16 vCPUs (AMD EPYC, Intel Xeon)."]}